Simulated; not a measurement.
{"formula": "Fr2Hg2F7", "space_group": "C2/m", "property": "optical response and colour of a metal", "method": {"name": "r²SCAN", "program": "dft", "known_error": "In our tests on 21 metals, its reflectance near 633 nm missed the measured one by 4 percentage points in the median, but by 19 to 28 in copper, TiN and AuAl₂, and in an earlier test by 38 in VN."}, "notes": ["The spectrum is that of independent particles, without local fields or spin–orbit coupling. The free electrons' damping isn't calculated, but taken as 0.1 eV. The transitions between bands are smeared by 0.1 eV, and their lifetimes, which would smooth peaks and dips, are left out.", "A reflectance is a flat surface's at normal incidence, and the colour is that of its mirror reflection in daylight. They and ε are means over polarisations. The film is free-standing and has that mean ε, and the sunlight is AM1.5G. The sphere is far smaller than the wavelength, and a value for a range is a mean over photon energy. The dip is the lowest clear local minimum from 390 to 750 nm, and its place is only rough.", "The lowest plasmon is taken as the first energy at which ε₁ rises through zero with an ε₂ under 2, or under 5 if that zero is sharp. The strongest peak of energy loss can lie far higher.", "The remaining notes are on the crystal's structure and ground state.", "Nearly all the compounds of Fr from which the hull is built are copies of like elements' compounds, so a missing competing phase is likelier than usual."], "caution": "Some of these results are doubtful; see the notes after them.", "structure": {"cell": {"a": 15.189, "b": 4.521, "c": 7.297, "beta": 114.71}, "sites": [["Fr", "4i", 0.4105, 0, 0.6414], ["Hg", "4i", 0.1526, 0, 0.9765], ["F", "2a", 0, 0, 0], ["F", "4i", 0.089, 0, 0.6711], ["F", "4i", 0.2156, 0, 0.2834], ["F", "4i", 0.3392, 0, 0.0225]], "relaxed_in": "r²SCAN", "starting_structure": "a guess, made by putting other elements into another crystal's structure, with its cell estimated from like compounds, by learned potentials and a fit to DFT's volumes"}, "values": {"unscreened_plasma_energy_of_free_electrons_eV": 1.74, "least_unscreened_plasma_energy_over_polarisations_eV": 0.17, "polarisation_of_plasmon_and_onset": "in the direction in which the crystal conducts best", "lowest_plasmon_eV": 1.86, "interband_onset_eV": 0.8, "width_of_clear_window_above_plasmon_eV": 2.58, "reflectance_percent": {"450 nm": 7, "550 nm": 7, "633 nm": 7, "650 nm": 10}, "permittivity_at_633_nm": {"ε1": 2.3, "ε2": 0.2}, "dip_in_reflectance": {"wavelength_nm": 500, "reflectance_percent": 6}, "interband_ε2": {"0.5 eV": 0.0, "0.75 eV": 0.16, "1 eV": 1.7, "1.25 eV": 0.08, "1.5 eV": 0.34, "2 eV": 0.16, "3 eV": 0.51, "5 eV": 0.65}, "colour_CIELAB": {"L*": 31, "a*": 5, "b*": -2, "C*": 5}, "sunlight_absorbed_by_an_opaque_piece_percent": 79, "daylight_through_a_10_nm_film_percent": 95, "width_of_hyperbolic_range_eV": 1.5, "absorption_of_a_small_sphere_in_water_um2_per_um3": {"400 to 700 nm": 2.2, "700 to 1350 nm": 15}, "mean_interband_ε2_from_800_to_2500_nm": 0.5}, "ground_state": {"method": "r²SCAN", "program": "dft", "energy_above_hull_meV_per_atom": 19, "magnetic_order": "none"}, "notes_on_the_results": {"notes": ["The free electrons' plasma energy is 1.74 eV (3.0 along b, 0.3 along c and 0.2 perpendicular to the bc plane). The plasmon is given for light polarised in the direction in which the crystal conducts best. With the transitions between bands, the lowest plasmon lies at 1.86 eV, where that polarisation's ε₁ rises through zero and ε₂, with the free electrons' part, is 0.19.", "Up to 8 eV, the mean ε₂ of the transitions between bands has 6 peaks, of which the lowest in energy and the most prominent are 1.7 at 1.0 eV, 2.3 at 3.2 eV, 1.1 at 4.7 eV and 1.0 at 5.4 eV. For light polarised in the direction in which the crystal conducts best, the ε₂ of the transitions between bands first reaches 1 at 0.80 eV. It stays under 1 from the plasmon up to 4.45 eV, which is a clear window of 2.58 eV.", "At 633 nm, depending on the polarisation, the reflectance runs from 6 to 10%, a contrast of 4 points.", "Between 0.5 and 5 eV, a small sphere of it in water absorbs with its most prominent peak at 1.29 eV, where its cross-section for each volume is 90 μm² per μm³ and ε is −3.6 + 0.52i for the polarisation that absorbs most. The sphere's plasmon needs ε₁ near −3.5 and a small ε₂.", "From 0.3 eV, the lowest energy that is looked at, to 1.80 eV the crystal is hyperbolic: ε₁ is negative for one polarisation and positive for another, and in both larger in size than ε₂. The loss matters least at 1.24 eV, where ε is −4.4 + 0.59i along b and 2.4 + 0.02i at 3° from a. Its upper end is set by the negative ε₁, and just beyond it ε is −0.19 + 0.20i along b.", "Its free electrons move almost only along one direction. Such a metal often opens a gap by a Peierls distortion, which needs a larger cell or less symmetry than the relaxation allows.", "The remaining notes are on the crystal's structure and ground state.", "The crystal's relaxation began in space group P-1 with 11 atoms in the primitive cell, and ended within 0.03 Å of the higher symmetry of space group C2/m.", "By the formula's charges, there are holes on its Hg or its anions, which r²SCAN may spread too far. So the real crystal may have moments or a gap, as most other salts with such holes do in our calculations."]}, "run_times": {"this_property": ["r²SCAN single point with independent-particle optics (11 atoms, 288 k-points, 66 empty bands, k·p interpolation between the k-points): 74 min on 16 vCPUs (Intel Xeon)."]}}